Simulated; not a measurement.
{"formula": "W3Se4S2", "space_group": "P-6m2", "property": "second-order optical susceptibility", "method": {"name": "r²SCAN perturbation theory to third order, for the electrons at low frequency with the ions held, on the structure from r²SCAN+rVV10", "program": "The DFT code, with our own scripts for the figures over directions", "known_error": "In our tests on CdTe, ZnGeP₂, GaAs and ZnO, whose gaps in r²SCAN are under 1.5 eV, the largest entries were 1.2, 1.2, 1.35 and 3.2 times those measured with infrared light (ZnO's by Zu et al., arXiv:2304.14532), and a smaller entry was far rougher."}, "notes": ["The response has local fields but no excitons, and keeps r²SCAN's own gap, which is about 1.1 eV on its k-mesh, though a mesh can miss the band edges.", "d is half of χ⁽²⁾, in Voigt's notation with x along a and z along c. Symmetry, and Kleinman's at low frequency, gives the entries that aren't listed, and all change sign in the inverted crystal.", "A powder's d is Kurtz and Perry's root mean square over orientations, which ignores phase matching. The largest d is a size, without its sign.", "A direction in square brackets is a lattice vector's.", "The values leave out spin–orbit coupling.", "The remaining notes are on the crystal's structure and ground state.", "With spin–orbit coupling a gap in r²SCAN+rVV10 is usually too narrow, so it needn't be nearer the real one than the gap without."], "caution": "The crystal's structure or ground state is in some doubt; see the notes after the results.", "values": {"powder_d_pm_per_V": 3.85, "largest_d_with_pump_and_harmonic_polarised_alike_pm_per_V": 5.58, "light_polarised_for_that_d": "along [1 −1 0]", "d_pm_per_V": {"d22": -5.58}, "refractive_indices_for_light_polarised": {"across c": 3.705, "along c": 2.302}, "miller_ratio_pm_per_V": 0.004}, "structure": {"cell": {"a": 3.253, "c": 20.001}, "sites": [["W", "1a", 0, 0, 0], ["W", "2h", "1/3", "2/3", 0.3197], ["Se", "2g", 0, 0, 0.2356], ["Se", "2g", 0, 0, 0.4038], ["S", "2h", "1/3", "2/3", 0.0768]], "relaxed_in": "r²SCAN+rVV10", "starting_structure": "a calculated one from the Alexandria database"}, "ground_state": {"method": "r²SCAN+rVV10", "program": "dft", "energy_above_hull_meV_per_atom": 21, "magnetic_order": "none"}, "notes_on_the_results": {"notes": ["Miller's ratio is the powder's d over the cube of the mean linear susceptibility. The run bounds its own numerical error at 0.01 pm/V in an entry of d.", "The remaining notes are on the crystal's structure and ground state.", "In a separate calculation of its elastic constants at 0 K, a strain lowered the structure's energy, so it came out mechanically unstable. These values are for it undistorted.", "At its size, the gap in r²SCAN+rVV10 is typically 20 to 40% too narrow, by our tests, and can be under half the real one."]}, "run_times": {"this_property": ["r²SCAN DFPT Raman tensors and χ⁽²⁾ with their ground state (9 atoms, 98 k-points, 588-point k-mesh for the density and further k-points of its own for the field's response): 5.1 min on 16 vCPUs (AMD EPYC)."]}}